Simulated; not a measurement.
{"material": "amorphous Si₅₅K₃₀P₁₅ oxide", "nominal_atomic_percent": {"K": 11.43, "O": 61.9, "P": 5.71, "Si": 20.95}, "how_its_cells_were_made": "The learned potential PET-MAD-S 1.6 cooled 6 melts of about 101 atoms (starting temperature 3500 to 4400 K) at 78 to 98 K/ps, with its pressure corrected to DFT's, to 45% of their starting temperature, and then to 300 K in a few ps. VASP, in r²SCAN+rVV10 without spin, then relaxed each glass's atoms and volume at 0 K. Springs kept the hot anions from pairing. So fast a quench leaves more disorder than a real glass has, and the composition may really crystallise or unmix.", "cell": "Number 1 of 6. One cell's values scatter about the glass's.", "atoms_in_the_cell": {"K": 12, "O": 63, "P": 6, "Si": 21}, "structure": {"method": "A learned potential's quench, last relaxed in r²SCAN+rVV10 by our DFT code.", "cubic_cell_side_angstrom": 11.742, "positions_angstrom": {"K": [[4.1, 5.78, 3.95], [1.72, 10.16, 10.72], [8.39, 3.37, 9.22], [5.88, 7.75, 11.22], [6.88, 10.49, 4.73], [6.08, 10.88, 8.57], [0.16, 5.06, 1.86], [3.67, 1.91, 2.02], [1.45, 3.54, 5.23], [6.08, 7.27, 6.36], [3.21, 10.32, 5.99], [1.35, 2.2, 9.98]], "O": [[2.76, 8.03, 2.69], [6.66, 2.16, 1.52], [2.75, 7.53, 9.7], [7.39, 1.15, 9.72], [0.31, 6.88, 10.36], [8.71, 10.61, 10.09], [6.9, 6.04, 4.11], [7.74, 5.96, 8.12], [8.26, 1.37, 5.95], [9.63, 7.44, 7.28], [9.85, 1.21, 10.87], [3.14, 7.67, 7.2], [0.64, 7.94, 6.56], [10.06, 5.75, 9.04], [3.15, 9.76, 8.6], [5.67, 10.43, 11.23], [0.86, 9.75, 1.68], [8.08, 0.4, 2.96], [7.99, 0.09, 0.45], [3.93, 3.19, 11.16], [5.06, 8.09, 8.76], [3.53, 1.85, 4.71], [10.71, 9.98, 11.71], [1.4, 5.94, 8.09], [10.19, 9.11, 5.48], [5.9, 6.65, 1.83], [2.07, 5.02, 10.52], [9.66, 5.04, 6.72], [4.54, 2.45, 6.95], [3.55, 11.41, 0.55], [2.01, 5.95, 5.42], [10.47, 0.46, 7.02], [10.18, 10.57, 2.52], [11.58, 3.0, 0.11], [0.46, 10.54, 6.37], [8.41, 6.73, 2.22], [10.58, 8.07, 1.77], [8.39, 3.67, 4.8], [6.0, 2.31, 4.85], [5.72, 11.53, 1.83], [10.31, 1.36, 1.8], [4.78, 5.09, 6.62], [0.74, 9.14, 4.17], [7.27, 4.57, 2.1], [5.1, 0.23, 5.96], [0.42, 11.51, 8.73], [10.54, 2.78, 5.93], [2.75, 4.62, 1.43], [2.99, 10.32, 3.29], [10.36, 9.9, 7.9], [9.87, 8.24, 9.89], [4.72, 9.34, 1.49], [4.55, 5.47, 11.1], [10.84, 4.8, 4.22], [6.93, 3.41, 7.01], [8.5, 8.62, 0.28], [9.81, 6.34, 11.68], [5.41, 3.88, 9.0], [10.28, 0.64, 4.37], [7.85, 9.45, 6.86], [8.93, 3.2, 0.55], [6.65, 3.89, 11.3], [5.0, 8.75, 4.21]], "P": [[3.61, 8.33, 8.57], [4.86, 10.71, 0.7], [11.35, 11.05, 7.59], [9.15, 6.06, 7.75], [4.72, 1.64, 5.6], [7.0, 6.05, 2.63]], "Si": [[5.36, 3.87, 7.36], [9.32, 9.02, 6.89], [1.82, 6.77, 6.71], [9.88, 4.19, 5.27], [1.76, 9.3, 2.96], [5.21, 4.06, 10.56], [11.0, 9.62, 1.52], [0.06, 9.08, 5.61], [10.46, 6.78, 10.25], [1.66, 6.3, 9.64], [3.2, 4.65, 11.68], [9.4, 9.43, 10.89], [9.72, 0.34, 2.87], [7.4, 3.48, 0.94], [7.38, 2.73, 5.63], [4.1, 9.04, 2.99], [9.26, 7.4, 1.08], [8.41, 0.41, 10.63], [10.26, 2.22, 0.37], [7.11, 0.61, 1.66], [9.87, 1.32, 5.78]]}}, "density": {"method": "The volume that VASP's r²SCAN+rVV10 gave after the learned potential's quench.", "known_error": "It was 4% from the measured density (root mean square) in 45 oxide glasses and dense films.", "g_per_cm3": 2.31}, "thermal_conductivity": {"method": "Calculated by the harmonic theory of Allen and Feldman, in r²SCAN+rVV10 without spin, by our plane-wave PAW DFT code. That relaxed the cell's atoms again at its volume, to 0.003 eV/Å, and found its force constants by perturbation theory, at 500 eV and Γ. They were interpolated to 4×4×4 wavevectors, with the long-ranged forces of the Born charges. A mode's diffusivity sums its couplings to the others by the heat flux, and we gave that sum's delta function a Gaussian's standard deviation of 1.3 meV, which is four spacings of the lower half of the modes. The modes have Bose–Einstein statistics, and the structure is frozen at every temperature. Anharmonicity, the long free paths of sound waves, any electrons' heat and a film's interfaces are left out.", "known_error": "It usually reads low, and it failed its check on films. For about 55 bulk oxide glasses at room temperature, it gave a median 0.8 of the measured value, and 0.65 to 1.1 for eight in ten. About a quarter of those were measured as diffusivities, which we multiplied by our own heat capacities. For 19 oxide and nitride films the median was 0.8 too, but that range was 0.5 to 1.6, and it predicted the changes between one laboratory's films no better than assuming none. In–Zn and In–Ga–Zn oxides read 0.45 to 0.75, and no oxide of Hf or Zr could be checked. Other temperatures are nearly unchecked, and the cold values can be much lower still, as Si₃N₄'s was at 100 K.", "cautions": ["Some of these results are doubtful; see the notes after them."], "at_300_k_w_per_m_k": 0.552, "along_x_y_and_z_at_300_k_w_per_m_k": [0.545, 0.602, 0.508], "by_temperature_w_per_m_k": {"100 K": 0.339, "150 K": 0.422, "200 K": 0.479, "250 K": 0.52, "300 K": 0.552, "400 K": 0.598, "500 K": 0.628, "600 K": 0.648}, "notes_on_the_results": {"cautions": ["In this cell, some interpolated modes away from Γ are imaginary, and are left out."]}}, "dielectric_response": {"method": "Perturbation theory in r²SCAN+rVV10 by our DFT code, on a shifted 2×2×2 mesh, with the ions' part from the harmonic modes at Γ. One soft mode can dominate that part in a cell.", "known_error": "These weren't themselves checked against measurements. In 356 oxide cells both constants were a median 2% above those of a method in VASP, whose static constant erred by about 25% against measured oxides. That one was 1.6 to 1.8 times too high for five of nine films with much La or Zr, and only 0.4 to 0.6 of the four highest measured constants, those of Nb₂O₅, SrTa₂O₆, LaLuO₃ and a bismuth borate.", "electronic_dielectric_constant": 2.18, "static_dielectric_constant": 5.84, "mean_born_charges_e": {"K": 1.18, "O": -1.54, "P": 3.25, "Si": 3.02}}, "run_times": ["r²SCAN+rVV10 relaxation, perturbation theory with a field and Allen–Feldman sums in our DFT code (102 atoms): 534 s on 16 vCPUs (AMD EPYC)."]}